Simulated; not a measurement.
{"material": "Nb₃Te₄ on AlP(001)", "family": "metallic compounds on III–V and II–VI semiconductors", "design": {"semiconductor": "AlP", "face": "(001)", "contact": "Nb3Te4"}, "name": "Nb₃Te₄ on AlP(001)", "semiconductor": "AlP", "semiconductor_face": "(001)", "contact": "Nb3Te4", "contact_structure": "relaxed from COD 2310663", "contact_space_group": "P6_3/m", "spin": "none, so any magnetic order is left out", "terminating_element": null, "segregated_element": null, "method": "Periodic cells of alternating semiconductor and contact, each with two interfaces and its own orientation of the contact, which takes the strain. The learned potential PET-MAD chose each cell's endings and arrangement. Our DFT code then relaxed all but the semiconductor's middle in r²SCAN (PAW, 480 eV). A barrier joins r²SCAN's Fermi level to the bulk's HSE06 band edges through the electrostatic potential in that middle, with spin–orbit coupling in the valence edge. It and the interface energy are means of the cell's two interfaces. The interface energy is against the bulk semiconductor and the strained contact, whose strain energy is the learned potential's, at the chemical potentials given, which are in the middle of any range that is left free, and against the pure element for any added atoms. That with no reservoir has each cell at the potentials that favour it least, of those that the two crystals allow. A relaxation has settled once its forces are under 0.12 eV/Å and the next step promises under 0.03 eV, or once they are under 0.35 eV/Å and two steps have gained under 0.03 eV.", "check_against_measurements": {"summary": "This method failed its comparison with measurements on such contacts. Against 47 published barriers of cleanly laid contacts on III–V crystals, nearly all pure metals and two on an antimony-covered face, it was 0.30 eV off (root mean square), and 0.19 eV too low on average. The difference between two contacts on one crystal was 0.22 eV off, which is worse than the 0.17 eV of predicting none, though the difference between two semiconductors under one metal did beat that. These compounds, the ordered alloys and interface energies are unchecked. So these values are this method's, and aren't known to be a real contact's.", "properties": {}}, "notes": ["with one cell, the barrier is that of the arrangement found, and another search could give a different one", "every interface is clean and at 0 K; the search lets the outer 3 to 4 Å of each crystal mix, which for a reactive metal can take up most or all of the contact, as that may be only 11 Å thick", "the search is short and can miss the lowest arrangement, and the barriers have no image lowering or band bending", "the k-mesh is shifted to leave out the zone's centre, so states at a band's very edge aren't sampled; a negative barrier means that the Fermi level lies in the band, and its size is rough", "VASP supplied the band edges' small steps from the k-mesh to the true extrema, and the spin–orbit shift"], "electron_barrier_eV": 0.73, "hole_barrier_eV": 1.52, "hse06_band_gap_eV": 2.26, "interface_energy_J_per_m2": 0.73, "interface_energy_with_no_reservoir_J_per_m2": 1.58, "values_are": "means over the cells", "cells_without_a_result": 0, "barrier_standard_error_eV": 0.2, "barrier_standard_error_is": "from the difference between a cell's two interfaces", "chemical_potentials_against_the_elements_eV": {"Al": -0.75, "P": -0.75, "Nb": -0.65, "Te": -0.49}, "cells": [{"contact_face": "(10-10)", "contact_strains_percent": [1.2, -0.3], "area_angstrom2": 119.8, "formula": "Al80Nb24P72Te46", "electron_barrier_eV": 0.73, "hole_barrier_eV": 1.52, "interface_energy_J_per_m2": 0.73, "rough_electron_barriers_at_the_semiconductors_upper_and_lower_faces_from_the_field_in_its_middle_eV": [0.93, 0.53], "k_mesh": [2, 2, 1], "largest_force_eV_per_angstrom": 0.097, "relaxation_settled": true, "thickest_mixed_layer_angstrom": 0.0, "contact_atoms": 70, "contact_atoms_over_3.6_angstrom_from_the_semiconductors": 54, "structure_from_the_learned_potential": {"lattice_angstrom": [[7.738, 7.738, 0.0], [-7.738, 7.738, 0.0], [-6.476, -0.211, 43.952]], "species": ["Te", "Te", "Te", "Nb", "Nb", "Nb", "Te", "Te", "Te", "Te", "Te", "Te", "Te", "Te", "Al", "Al", "Al", "Al", "Al", "Al", "Al", "Al", "P", "P", "P", "P", "P", "P", "P", "P", "Al", "Al", "Al", "Al", "Al", "Al", "Al", "Al", "P", "P", "P", "P", "P", "P", "P", "P", "Al", "Al", "Al", "Al", "Al", "Al", "Al", "Al", "P", "P", "P", "P", "P", "P", "P", "P", "Al", "Al", "Al", "Al", "Al", "Al", "Al", "Al", "P", "P", "P", "P", "P", "P", "P", "P", "Al", "Al", "Al", "Al", "Al", "Al", "Al", "Al", "P", "P", "P", "P", "P", "P", "P", "P", "Al", "Al", "Al", "Al", "Al", "Al", "Al", "Al", "P", "P", "P", "P", "P", "P", "P", "P", "Al", "Al", "Al", "Al", "Al", "Al", "Al", "Al", "P", "P", "P", "P", "P", "P", "P", "P", "Al", "Al", "Al", "Al", "Al", "Al", "Al", "Al", "P", "P", "P", "P", "P", "P", "P", "P", "Al", "Al", "Al", "Al", "Al", "Al", "Al", "Al", "P", "P", "P", "P", "P", "P", "P", "P", "Al", "Al", "Al", "Al", "Al", "Al", "Al", "Al", "Te", "Te", "Te", "Te", "Te", "Te", "Te", "Te", "Nb", "Nb", "Nb", "Te", "Te", "Te", "Te", "Te", "Te", "Nb", "Nb", "Nb", "Te", "Te", "Te", "Te", "Te", "Te", "Te", "Te", "Te", "Nb", "Nb", "Nb", "Nb", "Nb", "Nb", "Nb", "Nb", "Nb", "Nb", "Nb", "Nb", "Te", "Te", "Te", "Te", "Te", "Te", "Te", "Te", "Te", "Nb", "Nb", "Nb", "Te", "Te", "Te"], "cartesian_positions_angstrom": [[-0.412, 0.507, -16.301], [-3.088, 3.047, -16.233], [-5.591, 5.67, -16.226], [0.273, 11.503, -15.703], [5.561, 6.274, -15.63], [2.757, 8.97, -15.574], [-1.841, 11.822, -13.535], [-1.966, 7.903, -13.42], [1.989, 10.994, -13.404], [1.888, 7.186, -13.333], [-5.819, 8.187, -13.358], [1.95, 3.723, -13.373], [5.634, 8.01, -13.303], [-1.805, 4.123, -13.275], [0.024, 11.542, -11.683], [-0.018, 0.076, -11.678], [-3.756, 3.872, -11.671], [-0.117, 7.715, -11.674], [-3.84, 7.799, -11.676], [-3.835, 11.591, -11.659], [3.775, 7.668, -11.565], [0.029, 3.879, -11.538], [0.043, 13.543, -10.379], [-3.904, 5.824, -10.332], [3.834, 9.672, -10.285], [-0.022, 9.649, -10.282], [-3.836, 9.692, -10.256], [3.894, 5.746, -10.237], [-0.02, 1.932, -10.217], [0.018, 5.832, -10.225], [-1.877, 13.52, -8.913], [-5.802, 5.824, -8.919], [-1.961, 5.796, -8.909], [1.915, 9.696, -8.891], [-5.794, 9.687, -8.88], [5.769, 9.662, -8.874], [-1.926, 9.665, -8.864], [1.942, 5.808, -8.851], [5.813, 7.715, -7.54], [1.923, 11.631, -7.54], [-5.795, 7.743, -7.535], [-1.959, 3.867, -7.531], [-1.915, 11.606, -7.524], [-1.939, 7.721, -7.527], [1.947, 7.76, -7.525], [1.929, 3.87, -7.509], [0.008, 0.001, -6.155], [-0.016, 3.869, -6.149], [-3.884, 3.872, -6.151], [-3.868, 7.737, -6.148], [3.876, 3.872, -6.149], [3.88, 7.736, -6.15], [0.003, 7.736, -6.152], [0.007, 11.61, -6.143], [0.0, 1.935, -4.788], [0.0, 5.804, -4.788], [-3.869, 5.804, -4.788], [-3.869, 9.673, -4.788], [3.869, 5.804, -4.788], [3.869, 9.673, -4.788], [0.0, 9.673, -4.788], [0.0, 13.542, -4.788], [1.935, 13.542, -3.42], [1.935, 1.935, -3.42], [5.804, 9.673, -3.42], [-1.935, 5.804, -3.42], [-1.935, 9.673, -3.42], [-1.935, 13.542, -3.42], [1.935, 5.804, -3.42], [1.935, 9.673, -3.42], [-5.804, 7.738, -2.052], [1.935, 3.869, -2.052], [-1.935, 3.869, -2.052], [-1.935, 7.738, -2.052], [-1.935, 11.608, -2.052], [5.804, 7.738, -2.052], [1.935, 7.738, -2.052], [1.935, 11.608, -2.052], [-3.869, 3.869, -0.684], [-3.869, 7.738, -0.684], [0.0, 0.0, -0.684], [0.0, 3.869, -0.684], [0.0, 7.738, -0.684], [0.0, 11.608, -0.684], [3.869, 3.869, -0.684], [3.869, 7.738, -0.684], [-3.869, 5.804, 0.684], [-3.869, 9.673, 0.684], [0.0, 1.935, 0.684], [0.0, 5.804, 0.684], [0.0, 9.673, 0.684], [0.0, 13.542, 0.684], [3.869, 5.804, 0.684], [3.869, 9.673, 0.684], [5.804, 9.673, 2.052], [-1.935, 5.804, 2.052], [-5.804, 5.804, 2.052], [1.935, 1.935, 2.052], [1.935, 5.804, 2.052], [1.935, 9.673, 2.052], [-1.935, 9.673, 2.052], [5.804, 5.804, 2.052], [-1.935, 3.869, 3.42], [-1.935, 7.738, 3.42], [-5.804, 7.738, 3.42], [1.935, 3.869, 3.42], [1.935, 7.738, 3.42], [1.935, 11.608, 3.42], [-1.935, 11.608, 3.42], [5.804, 7.738, 3.42], [0.0, 0.0, 4.788], [0.0, 3.869, 4.788], [-3.869, 3.869, 4.788], [-3.869, 7.738, 4.788], [3.869, 3.869, 4.788], [3.869, 7.738, 4.788], [0.0, 7.738, 4.788], [0.0, 11.608, 4.788], [0.002, 1.938, 6.158], [-0.005, 5.803, 6.167], [-3.86, 5.802, 6.16], [-3.867, 9.674, 6.161], [3.873, 5.802, 6.163], [3.853, 9.68, 6.158], [-0.014, 9.674, 6.166], [0.013, 13.531, 6.154], [-1.943, 1.972, 7.504], [-1.918, 13.515, 7.513], [-5.799, 9.657, 7.523], [1.945, 13.516, 7.523], [1.934, 5.817, 7.528], [1.919, 9.687, 7.534], [-1.945, 9.663, 7.546], [-1.936, 5.809, 7.546], [5.829, 7.75, 8.809], [1.94, 3.86, 8.878], [-5.79, 7.7, 8.889], [1.906, 7.762, 8.9], [-1.969, 7.735, 8.935], [-1.904, 11.594, 8.93], [-1.968, 3.881, 8.932], [1.949, 11.611, 8.944], [3.914, 7.758, 10.155], [-0.009, 0.017, 10.194], [0.006, 3.91, 10.237], [-3.87, 11.558, 10.248], [-0.032, 7.791, 10.295], [-3.902, 7.632, 10.321], [0.03, 11.614, 10.327], [3.855, 11.58, 10.364], [3.788, 5.833, 11.493], [0.065, 1.946, 11.567], [-0.056, 5.824, 11.622], [-3.877, 9.596, 11.63], [-0.081, 13.628, 11.642], [3.946, 9.586, 11.648], [0.068, 9.71, 11.755], [-3.92, 5.734, 11.848], [5.625, 5.82, 12.902], [1.906, 6.305, 12.893], [-1.944, 9.501, 13.005], [-1.798, 1.922, 12.973], [1.935, 2.049, 13.006], [2.024, 8.921, 13.001], [-1.882, 5.846, 13.152], [-5.948, 6.044, 13.119], [-2.652, 11.567, 14.521], [2.05, 4.177, 14.607], [5.743, 7.732, 14.767], [-1.279, 3.771, 14.782], [-1.563, 7.741, 14.836], [-5.666, 7.976, 14.878], [3.105, 10.554, 14.886], [0.442, 12.496, 15.014], [-0.052, 14.555, 16.868], [4.791, 9.671, 16.913], [2.242, 11.977, 17.117], [3.022, 7.681, 17.499], [-2.093, 12.892, 17.606], [0.367, 10.105, 17.692], [-5.587, 6.689, 18.503], [-0.449, 1.567, 18.208], [-3.045, 4.193, 18.486], [0.194, 12.49, 19.107], [5.348, 7.5, 18.982], [2.764, 9.928, 19.096], [-1.738, 10.629, 20.551], [3.442, 5.494, 20.528], [0.857, 8.031, 20.559], [-0.666, 14.316, 21.123], [4.536, 9.125, 21.163], [1.938, 11.698, 21.197], [-5.375, 9.551, 21.109], [-0.215, 4.398, 21.1], [-2.8, 6.979, 21.15], [-5.54, 6.814, 21.618], [-0.363, 1.666, 21.581], [-2.952, 4.24, 21.607], [-3.444, 11.515, 22.552], [1.738, 6.33, 22.561], [-0.85, 8.926, 22.56], [-0.514, 11.874, 22.72], [4.667, 6.688, 22.727], [2.078, 9.263, 22.736], [-6.115, 8.803, 23.719], [-0.965, 3.653, 23.708], [-3.54, 6.225, 23.747], [1.46, 13.81, 24.224], [6.627, 8.65, 24.178], [4.041, 11.226, 24.212], [-3.274, 9.078, 24.172], [1.879, 3.911, 24.146], [-0.695, 6.511, 24.175], [-2.215, 12.727, 24.744], [2.967, 7.562, 24.737], [0.366, 10.162, 24.737], [-4.169, 10.822, 26.276], [1.064, 5.636, 26.3], [-1.555, 8.246, 26.305], [-6.061, 8.848, 26.938], [-0.895, 3.685, 26.816], [-3.387, 6.311, 27.039]]}, "structure_relaxed_in_r2scan": {"lattice_angstrom": [[7.738, 7.738, 0.0], [-7.738, 7.738, 0.0], [-6.433, -0.242, 43.996]], "species": ["Te", "Te", "Te", "Nb", "Nb", "Nb", "Te", "Te", "Te", "Te", "Te", "Te", "Te", "Te", "Al", "Al", "Al", "Al", "Al", "Al", "Al", "Al", "P", "P", "P", "P", "P", "P", "P", "P", "Al", "Al", "Al", "Al", "Al", "Al", "Al", "Al", "P", "P", "P", "P", "P", "P", "P", "P", "Al", "Al", "Al", "Al", "Al", "Al", "Al", "Al", "P", "P", "P", "P", "P", "P", "P", "P", "Al", "Al", "Al", "Al", "Al", "Al", "Al", "Al", "P", "P", "P", "P", "P", "P", "P", "P", "Al", "Al", "Al", "Al", "Al", "Al", "Al", "Al", "P", "P", "P", "P", "P", "P", "P", "P", "Al", "Al", "Al", "Al", "Al", "Al", "Al", "Al", "P", "P", "P", "P", "P", "P", "P", "P", "Al", "Al", "Al", "Al", "Al", "Al", "Al", "Al", "P", "P", "P", "P", "P", "P", "P", "P", "Al", "Al", "Al", "Al", "Al", "Al", "Al", "Al", "P", "P", "P", "P", "P", "P", "P", "P", "Al", "Al", "Al", "Al", "Al", "Al", "Al", "Al", "P", "P", "P", "P", "P", "P", "P", "P", "Al", "Al", "Al", "Al", "Al", "Al", "Al", "Al", "Te", "Te", "Te", "Te", "Te", "Te", "Te", "Te", "Nb", "Nb", "Nb", "Te", "Te", "Te", "Te", "Te", "Te", "Nb", "Nb", "Nb", "Te", "Te", "Te", "Te", "Te", "Te", "Te", "Te", "Te", "Nb", "Nb", "Nb", "Nb", "Nb", "Nb", "Nb", "Nb", "Nb", "Nb", "Nb", "Nb", "Te", "Te", "Te", "Te", "Te", "Te", "Te", "Te", "Te", "Nb", "Nb", "Nb", "Te", "Te", "Te"], "cartesian_positions_angstrom": [[-0.374, 0.612, -16.276], [-3.112, 3.106, -16.216], [-5.565, 5.748, -16.176], [0.294, 11.552, -15.749], [5.485, 6.424, -15.703], [2.722, 8.998, -15.585], [-1.833, 11.756, -13.544], [-1.954, 7.875, -13.408], [1.976, 11.052, -13.414], [1.892, 7.201, -13.356], [-5.796, 8.154, -13.347], [1.928, 3.764, -13.349], [5.635, 8.017, -13.304], [-1.789, 4.108, -13.267], [0.013, 11.526, -11.688], [-0.008, 0.063, -11.689], [-3.757, 3.864, -11.681], [-0.099, 7.7, -11.667], [-3.831, 7.785, -11.669], [-3.815, 11.591, -11.677], [3.774, 7.668, -11.575], [0.023, 3.875, -11.519], [0.033, 13.53, -10.383], [-3.9, 5.811, -10.327], [3.83, 9.667, -10.29], [-0.014, 9.638, -10.278], [-3.833, 9.69, -10.264], [3.883, 5.743, -10.246], [-0.015, 1.914, -10.217], [0.023, 5.828, -10.21], [-1.885, 13.52, -8.931], [-5.809, 5.816, -8.932], [-1.961, 5.794, -8.914], [1.918, 9.689, -8.897], [-5.788, 9.679, -8.894], [5.77, 9.655, -8.89], [-1.924, 9.665, -8.876], [1.947, 5.803, -8.854], [5.811, 7.711, -7.543], [1.922, 11.627, -7.543], [-5.795, 7.736, -7.54], [-1.958, 3.862, -7.536], [-1.916, 11.609, -7.529], [-1.942, 7.723, -7.528], [1.949, 7.755, -7.521], [1.931, 3.862, -7.51], [0.007, 0.001, -6.163], [-0.016, 3.868, -6.158], [-3.884, 3.872, -6.158], [-3.871, 7.735, -6.154], [3.877, 3.87, -6.156], [3.881, 7.736, -6.154], [0.0, 7.735, -6.159], [0.006, 11.61, -6.151], [0.0, 1.935, -4.788], [0.0, 5.804, -4.788], [-3.869, 5.804, -4.788], [-3.869, 9.673, -4.788], [3.869, 5.804, -4.788], [3.869, 9.673, -4.788], [0.0, 9.673, -4.788], [0.0, 13.542, -4.788], [1.935, 13.542, -3.42], [1.935, 1.935, -3.42], [5.804, 9.673, -3.42], [-1.935, 5.804, -3.42], [-1.935, 9.673, -3.42], [-1.935, 13.542, -3.42], [1.935, 5.804, -3.42], [1.935, 9.673, -3.42], [-5.804, 7.738, -2.052], [1.935, 3.869, -2.052], [-1.935, 3.869, -2.052], [-1.935, 7.738, -2.052], [-1.935, 11.608, -2.052], [5.804, 7.738, -2.052], [1.935, 7.738, -2.052], [1.935, 11.608, -2.052], [-3.869, 3.869, -0.684], [-3.869, 7.738, -0.684], [0.0, 0.0, -0.684], [0.0, 3.869, -0.684], [0.0, 7.738, -0.684], [0.0, 11.608, -0.684], [3.869, 3.869, -0.684], [3.869, 7.738, -0.684], [-3.869, 5.804, 0.684], [-3.869, 9.673, 0.684], [0.0, 1.935, 0.684], [0.0, 5.804, 0.684], [0.0, 9.673, 0.684], [0.0, 13.542, 0.684], [3.869, 5.804, 0.684], [3.869, 9.673, 0.684], [5.804, 9.673, 2.052], [-1.935, 5.804, 2.052], [-5.804, 5.804, 2.052], [1.935, 1.935, 2.052], [1.935, 5.804, 2.052], [1.935, 9.673, 2.052], [-1.935, 9.673, 2.052], [5.804, 5.804, 2.052], [-1.935, 3.869, 3.42], [-1.935, 7.738, 3.42], [-5.804, 7.738, 3.42], [1.935, 3.869, 3.42], [1.935, 7.738, 3.42], [1.935, 11.608, 3.42], [-1.935, 11.608, 3.42], [5.804, 7.738, 3.42], [0.0, 0.0, 4.788], [0.0, 3.869, 4.788], [-3.869, 3.869, 4.788], [-3.869, 7.738, 4.788], [3.869, 3.869, 4.788], [3.869, 7.738, 4.788], [0.0, 7.738, 4.788], [0.0, 11.608, 4.788], [0.001, 1.938, 6.152], [-0.005, 5.804, 6.162], [-3.864, 5.801, 6.154], [-3.869, 9.674, 6.154], [3.87, 5.803, 6.157], [3.85, 9.68, 6.152], [-0.012, 9.674, 6.16], [0.011, 13.532, 6.149], [-1.946, 1.968, 7.505], [-1.923, 13.518, 7.515], [-5.801, 9.657, 7.525], [1.943, 13.516, 7.526], [1.934, 5.818, 7.532], [1.918, 9.689, 7.54], [-1.945, 9.669, 7.542], [-1.939, 5.802, 7.543], [5.825, 7.75, 8.81], [1.939, 3.861, 8.872], [-5.8, 7.701, 8.884], [1.908, 7.764, 8.898], [-1.976, 7.735, 8.913], [-1.906, 11.599, 8.92], [-1.97, 3.873, 8.921], [1.951, 11.613, 8.942], [3.915, 7.763, 10.172], [-0.017, 0.017, 10.206], [0.002, 3.898, 10.231], [-3.869, 11.562, 10.247], [-0.044, 7.792, 10.28], [-3.907, 7.638, 10.307], [0.025, 11.63, 10.324], [3.86, 11.572, 10.368], [3.787, 5.83, 11.491], [0.055, 1.947, 11.572], [-0.064, 5.82, 11.584], [-3.889, 9.598, 11.606], [-0.083, 13.629, 11.65], [3.94, 9.588, 11.669], [0.053, 9.715, 11.717], [-3.916, 5.744, 11.819], [5.62, 5.836, 12.916], [1.886, 6.3, 12.856], [-1.952, 9.537, 12.971], [-1.797, 1.936, 13.0], [1.935, 2.038, 12.992], [1.978, 8.916, 12.974], [-1.874, 5.855, 13.116], [-5.927, 6.054, 13.096], [-2.722, 11.567, 14.497], [1.998, 4.186, 14.58], [5.794, 7.73, 14.783], [-1.248, 3.82, 14.768], [-1.513, 7.766, 14.779], [-5.617, 7.967, 14.866], [3.078, 10.479, 14.875], [0.47, 12.432, 14.942], [0.05, 14.43, 16.817], [4.694, 9.694, 16.955], [2.252, 11.964, 17.104], [2.984, 7.649, 17.453], [-2.072, 12.882, 17.592], [0.362, 10.085, 17.608], [-5.577, 6.655, 18.544], [-0.522, 1.47, 18.205], [-3.086, 4.156, 18.579], [0.225, 12.436, 19.093], [5.239, 7.465, 19.064], [2.715, 9.908, 19.102], [-1.694, 10.652, 20.563], [3.459, 5.508, 20.528], [0.883, 8.066, 20.574], [-0.647, 14.309, 21.116], [4.518, 9.142, 21.184], [1.941, 11.687, 21.222], [-5.359, 9.56, 21.135], [-0.205, 4.407, 21.13], [-2.769, 7.003, 21.199], [-5.504, 6.817, 21.644], [-0.345, 1.679, 21.603], [-2.944, 4.275, 21.662], [-3.43, 11.516, 22.549], [1.741, 6.338, 22.563], [-0.842, 8.929, 22.581], [-0.502, 11.872, 22.768], [4.672, 6.686, 22.74], [2.08, 9.273, 22.788], [-6.121, 8.799, 23.728], [-0.969, 3.654, 23.728], [-3.544, 6.226, 23.776], [1.451, 13.806, 24.226], [6.618, 8.648, 24.187], [4.038, 11.226, 24.244], [-3.265, 9.086, 24.225], [1.89, 3.928, 24.171], [-0.66, 6.524, 24.213], [-2.235, 12.719, 24.766], [2.967, 7.544, 24.758], [0.356, 10.152, 24.78], [-4.142, 10.89, 26.324], [1.158, 5.71, 26.357], [-1.459, 8.289, 26.354], [-6.03, 8.881, 26.94], [-0.827, 3.778, 26.817], [-3.385, 6.373, 26.982]]}}], "notes_on_the_results": {"notes": ["the search could add or remove atoms at the chemical potentials given, as if from a reservoir, and the interface energy includes what that gained; had the two crystals been their only source, with pure elements left over, the same cells would give 1.58 J/m², or less if those elements reacted in turn"]}, "run_times": ["structure search with the learned potential PET-MAD (222 atoms): 1,025 s on 16 vCPUs (AMD EPYC).", "r²SCAN relaxation in our DFT code (222 atoms): 400 s on 16 vCPUs (AMD EPYC).", "r²SCAN single point in our DFT code (222 atoms): 748 s on 16 vCPUs (AMD EPYC)."]}